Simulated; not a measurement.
{"formula": "Sr2Cu2GaAlO7", "space_group": "Ima2", "property": "electric field gradients and quadrupole couplings", "method": {"name": "r²SCAN+U (U = 3 eV on Cu)", "program": "dft", "known_error": "In our tests on 74 crystals, none a known magnet or with a U, 83 quadrupole couplings lay typically 10% from the measured ones, but small ones can be far off, and in four salts with nearly degenerate d orbitals Fe's Mössbauer splittings were mostly 1.6 to 3 times too large."}, "notes": ["The gradients are for atoms at rest. Vzz is the tensor's principal value of largest size. A coupling is the size of eQVzz/h, for the isotope's tabulated quadrupole moment Q (Stone, IAEA, INDC(NDS)-0833, 2021). A site's number counts its element's sites in the structure's order.", "The gradients are those of the magnetic state, whose order, uneven filling of the orbitals or slight distortion can give a site a gradient or an asymmetry that the structure's symmetry forbids. Where it makes a site's atoms differ, the largest is given. An NQR line leaves out the hyperfine field of that order, which would split it.", "The remaining notes are on the crystal's structure and ground state.", "In our tests on ten oxides and oxychlorides of divalent Cu, the gap in r²SCAN with a U missed measured ones by 0.4 eV on average, and was from 1.0 too narrow to 0.4 too wide.", "r²SCAN+U can choose the wrong magnetic order, or give one to a crystal that really has none."], "caution": "Some of these results are doubtful; see the notes after them.", "values": {"sites": {"Sr": {"Vzz_1e21_V_per_m2": -7.91, "asymmetry": 0.62, "isotope": "87Sr", "quadrupole_coupling_size_MHz": 58.3, "highest_NQR_line_MHz": 9.41}, "Cu": {"Vzz_1e21_V_per_m2": -8.85, "asymmetry": 0.06, "Vzz_axis": "along a", "isotope": "63Cu", "quadrupole_coupling_size_MHz": 47.1, "highest_NQR_line_MHz": 23.5}, "Ga": {"Vzz_1e21_V_per_m2": -9.04, "asymmetry": 0.41, "isotope": "69Ga", "quadrupole_coupling_size_MHz": 37.4, "highest_NQR_line_MHz": 19.2}, "Al": {"Vzz_1e21_V_per_m2": -2.72, "asymmetry": 0.11, "isotope": "27Al", "quadrupole_coupling_size_MHz": 9.65, "highest_NQR_line_MHz": 2.89}, "O1": {"Vzz_1e21_V_per_m2": 6.67, "asymmetry": 0.99, "isotope": "17O", "quadrupole_coupling_size_MHz": 4.13, "highest_NQR_line_MHz": 1.09}, "O2": {"Vzz_1e21_V_per_m2": 8.41, "asymmetry": 0.92, "isotope": "17O", "quadrupole_coupling_size_MHz": 5.21, "highest_NQR_line_MHz": 1.39}, "O3": {"Vzz_1e21_V_per_m2": 8.37, "asymmetry": 0.93, "isotope": "17O", "quadrupole_coupling_size_MHz": 5.18, "highest_NQR_line_MHz": 1.39}, "O4": {"Vzz_1e21_V_per_m2": 7.57, "asymmetry": 0.13, "isotope": "17O", "quadrupole_coupling_size_MHz": 4.69, "highest_NQR_line_MHz": 1.4}}}, "structure": {"cell": {"a": 22.707, "b": 5.362, "c": 5.274}, "sites": [["Sr", "8c", 0.1492, 0.0143, 0], ["Cu", "8c", 0.0601, 0.5011, 0.009], ["Ga", "4b", 0.25, 0.5695, 0.9595], ["Al", "4a", 0, 0, 0.0087], ["O", "4b", 0.25, 0.6096, 0.604], ["O", "8c", 0.054, 0.1785, 0.1875], ["O", "8c", 0.0547, 0.677, 0.3327], ["O", "8c", 0.1738, 0.0329, 0.5209]], "relaxed_in": "r²SCAN+U (U = 3 eV on Cu)", "starting_structure": "a calculated one from the Alexandria database"}, "ground_state": {"method": "r²SCAN+U", "program": "dft", "energy_above_hull_meV_per_atom": 74, "magnetic_order": "antiferromagnetic"}, "notes_on_the_results": {"notes": ["Among the atoms of Cu, Vzz lies along 2 different directions.", "By Löwdin's projections, Cu's d orbitals hold 9.33 electrons, and dxy + dx²−y² − (dxz + dyz)/2 − dz² is −0.57, with z along the axis of Vzz. These counts move charge from anions to cations, so they compare only between sites with like neighbours, and to about 0.03 electron. A positive imbalance makes Vzz more positive, but uneven p orbitals, which aren't counted, often outweigh it.", "Where the asymmetry is near 1, Vzz's sign and axis say little.", "The remaining notes are on the crystal's structure and ground state.", "The electrons with a U may settle in several states, and this is the lowest that a search found in this cell."]}, "run_times": {"this_property": ["r²SCAN+U single point with electric field gradients (26 atoms, 147 k-points, spin-polarised): 92 s on 16 vCPUs (AMD EPYC).", "r²SCAN+U single point (26 atoms, 147 k-points, spin-polarised): 2.1 min on 16 vCPUs (AMD EPYC).", "Together these used 59 vCPU-minutes."]}}